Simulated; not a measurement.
{"material": "amorphous AlYO₃ on monolayer MoS₂", "family": "amorphous insulators on monolayer channels", "design": {"channel": "MoS2", "host": "Y", "guest": "Al", "share": 0.5, "nitrogen": 0}, "what": "one cell of amorphous AlYO₃", "formula": "Al22Y22O66", "method": "Quenched from the melt with the learned potential PET-MAD, which also gave the vibrations, and relaxed with its cell in r²SCAN (our DFT code). The gap with vibrations is from one snapshot, so its difference from the gap at rest is noisy. A gap is at Γ. It passes over one filled level for every 20 anions, and up to as many empty ones that are spread over fewer than ten atoms. The optical permittivity is from r²SCAN in VASP.", "check_against_measurements": {"summary": "This method failed its check, against 20 barriers for holes by photoemission on MoS₂ and WS₂ of one or more layers. A change of insulator was 1.31 eV off (root mean square), where 0.5 was allowed and predicting no change gives 1.28. The values were 1.0 eV off, and the worst, one each of TiO₂ and ZnO, 2.5 eV. Three changes of channel on silica were 0.95 eV off, against 0.57. Six conduction edges by internal photoemission were from 0.4 eV too low to 1.4 eV too high. These figures are from before hydrogen was tethered to the anions in the melt. The channel's gap, which the barrier for electrons subtracts, is unchecked, as are the density, the permittivity and the bonds.", "properties": {}}, "caveats": ["By our own rule, a cell is partly crystallised if its cations' strongest Bragg peak is over half a perfect crystal's. Glassy ones have 0.15 to 0.4 of it, and some lie between.", "The hybrid's gaps of these glasses can miss those of real films by about 2 eV either way. Silica's is 9.9 eV against a measured 8.9 (Afanas'ev and Stesmans, 2000)."], "quench_ps": 14.1, "partly_crystallised": false, "density_g_cm3": 4.076, "optical_permittivity_zz": 3.251, "gap_ev": {"r2scan": 4.328, "hse06": 5.336, "dielectric_dependent_pbe0": 6.613, "dielectric_dependent_pbe0_with_vibrations": 6.151}, "cations": {"Al": {"anions_around": 4.182, "median_bond_angstrom": 1.779}, "Y": {"anions_around": 6.364, "median_bond_angstrom": 2.316}}, "largest_force_left_ev_angstrom": 0.033, "structure_from_learned_potential": {"lattice_angstrom": [[11.403, 0.0, 0.0], [0.0, 11.403, 0.0], [0.0, 0.0, 11.403]], "sites_fractional": [["Y", 0.5594, 0.7559, 0.3777], ["O", 0.8677, 0.7845, 0.1092], ["O", 0.9418, 0.304, 0.4171], ["Y", 0.5475, 0.9527, 0.1191], ["Al", 0.3306, 0.0699, 0.5563], ["Y", 0.0343, 0.949, 0.4927], ["O", 0.7686, 0.7721, 0.8411], ["Al", 0.0798, 0.2231, 0.4216], ["Al", 0.4495, 0.3119, 0.0075], ["O", 0.2301, 0.9639, 0.4771], ["Al", 0.5416, 0.8802, 0.6008], ["O", 0.1904, 0.4184, 0.1796], ["Y", 0.2834, 0.7645, 0.4977], ["Al", 0.7313, 0.7403, 0.1661], ["Al", 0.3134, 0.9763, 0.3398], ["Al", 0.2889, 0.3089, 0.2295], ["O", 0.9501, 0.3255, 0.7385], ["Y", 0.4532, 0.6514, 0.0651], ["Al", 0.1261, 0.04, 0.7965], ["O", 0.1486, 0.3701, 0.4665], ["O", 0.8571, 0.1302, 0.9419], ["O", 0.2383, 0.9991, 0.2076], ["O", 0.7708, 0.5509, 0.0279], ["Y", 0.1296, 0.3188, 0.0197], ["O", 0.3032, 0.7813, 0.7149], ["O", 0.0438, 0.1836, 0.1185], ["Al", 0.8807, 0.2753, 0.8862], ["O", 0.5771, 0.1063, 0.2485], ["O", 0.4313, 0.9767, 0.6228], ["O", 0.0086, 0.9747, 0.1326], ["O", 0.4577, 0.1215, 0.8222], ["O", 0.5361, 0.4156, 0.4925], ["O", 0.5074, 0.6294, 0.2432], ["Y", 0.652, 0.4827, 0.9054], ["Y", 0.901, 0.6672, 0.9588], ["Y", 0.7518, 0.0064, 0.3616], ["O", 0.7343, 0.3206, 0.8596], ["O", 0.0838, 0.7041, 0.9043], ["O", 0.3436, 0.5167, 0.6819], ["O", 0.1065, 0.7757, 0.2181], ["Al", 0.1117, 0.0924, 0.2243], ["O", 0.7074, 0.3494, 0.2134], ["O", 0.0209, 0.9519, 0.7178], ["O", 0.7928, 0.1081, 0.1732], ["Y", 0.2096, 0.862, 0.0707], ["Y", 0.8313, 0.208, 0.5654], ["O", 0.0296, 0.0819, 0.3553], ["O", 0.3915, 0.0848, 0.4088], ["Y", 0.5934, 0.4775, 0.301], ["O", 0.0603, 0.1719, 0.5754], ["Al", 0.6497, 0.4885, 0.565], ["O", 0.084, 0.1786, 0.845], ["O", 0.5383, 0.6616, 0.8905], ["Al", 0.0115, 0.4381, 0.4465], ["O", 0.4756, 0.7444, 0.5498], ["O", 0.7643, 0.6171, 0.2539], ["Y", 0.4569, 0.662, 0.7203], ["O", 0.259, 0.6599, 0.0755], ["O", 0.6241, 0.7661, 0.0579], ["O", 0.8544, 0.5617, 0.7854], ["O", 0.3249, 0.2631, 0.083], ["O", 0.201, 0.4779, 0.9061], ["O", 0.4017, 0.3339, 0.8515], ["Al", 0.9705, 0.8444, 0.2092], ["O", 0.8254, 0.7508, 0.6093], ["O", 0.9423, 0.3585, 0.9984], ["O", 0.254, 0.0818, 0.7094], ["O", 0.2719, 0.5924, 0.4155], ["O", 0.5664, 0.8402, 0.7495], ["Al", 0.1495, 0.5946, 0.9896], ["Y", 0.1193, 0.7842, 0.7379], ["Al", 0.9169, 0.0981, 0.0818], ["Y", 0.649, 0.139, 0.8699], ["O", 0.4095, 0.3524, 0.3169], ["O", 0.6789, 0.5935, 0.4551], ["Al", 0.2918, 0.4299, 0.7953], ["Y", 0.8171, 0.9356, 0.6899], ["O", 0.225, 0.3173, 0.7159], ["Al", 0.8845, 0.4545, 0.679], ["O", 0.1935, 0.9356, 0.8863], ["Al", 0.7635, 0.6701, 0.7205], ["O", 0.3875, 0.8422, 0.3364], ["O", 0.9872, 0.5374, 0.3303], ["O", 0.6674, 0.8587, 0.2526], ["Al", 0.6252, 0.8055, 0.9014], ["Y", 0.8739, 0.4597, 0.1629], ["O", 0.6454, 0.9007, 0.494], ["Al", 0.087, 0.2515, 0.7051], ["O", 0.6991, 0.173, 0.4435], ["O", 0.638, 0.5762, 0.6964], ["Y", 0.1607, 0.5923, 0.2529], ["O", 0.8622, 0.015, 0.5273], ["O", 0.3903, 0.2206, 0.5864], ["O", 0.3984, 0.8654, 0.0232], ["O", 0.0273, 0.5644, 0.0795], ["Y", 0.3877, 0.9465, 0.818], ["O", 0.7451, 0.1039, 0.7115], ["O", 0.9572, 0.5226, 0.5624], ["O", 0.5018, 0.4582, 0.0312], ["Al", 0.6685, 0.2051, 0.1681], ["Y", 0.3267, 0.4267, 0.5028], ["Al", 0.3589, 0.2123, 0.7417], ["O", 0.5762, 0.2209, 0.0384], ["O", 0.7622, 0.3941, 0.6063], ["O", 0.0974, 0.7697, 0.5494], ["Y", 0.8667, 0.6663, 0.4336], ["O", 0.9086, 0.8468, 0.3518], ["O", 0.6171, 0.9599, 0.9414], ["O", 0.1935, 0.21, 0.3042], ["Y", 0.52, 0.2149, 0.4195]]}, "structure_after_r2scan": {"lattice_angstrom": [[11.225, -0.099, -0.183], [-0.099, 11.556, -0.022], [-0.183, -0.022, 11.326]], "sites_fractional": [["Y", 0.563, 0.7542, 0.3894], ["O", 0.8627, 0.7968, 0.1053], ["O", 0.9459, 0.3101, 0.4254], ["Y", 0.5519, 0.9539, 0.121], ["Al", 0.3326, 0.0592, 0.5521], ["Y", 0.0342, 0.9516, 0.489], ["O", 0.7539, 0.7715, 0.8323], ["Al", 0.0832, 0.227, 0.4259], ["Al", 0.4593, 0.3234, 0.0287], ["O", 0.2322, 0.9573, 0.4702], ["Al", 0.5307, 0.8747, 0.6143], ["O", 0.1849, 0.4187, 0.1771], ["Y", 0.2671, 0.7571, 0.4847], ["Al", 0.7311, 0.7482, 0.1708], ["Al", 0.3203, 0.9684, 0.3367], ["Al", 0.2853, 0.3126, 0.2281], ["O", 0.9578, 0.3265, 0.7494], ["Y", 0.4502, 0.6566, 0.0735], ["Al", 0.1217, 0.0092, 0.7866], ["O", 0.1592, 0.3681, 0.4699], ["O", 0.8423, 0.1469, 0.9522], ["O", 0.2421, 0.0045, 0.2075], ["O", 0.7682, 0.5499, 0.0167], ["Y", 0.1331, 0.3223, 0.0123], ["O", 0.2546, 0.7308, 0.6793], ["O", 0.0506, 0.1895, 0.1171], ["Al", 0.8723, 0.2849, 0.8885], ["O", 0.5804, 0.1109, 0.2465], ["O", 0.4345, 0.9821, 0.6383], ["O", 0.0103, 0.9832, 0.1311], ["O", 0.4446, 0.1402, 0.8323], ["O", 0.5463, 0.4139, 0.4857], ["O", 0.516, 0.6388, 0.2493], ["Y", 0.6294, 0.4792, 0.9042], ["Y", 0.8954, 0.6769, 0.9586], ["Y", 0.7553, 0.0151, 0.3594], ["O", 0.728, 0.3288, 0.8482], ["O", 0.0766, 0.7084, 0.8879], ["O", 0.3511, 0.4888, 0.6794], ["O", 0.1023, 0.781, 0.2201], ["Al", 0.1168, 0.0974, 0.2255], ["O", 0.7206, 0.3495, 0.2173], ["O", 0.0225, 0.9171, 0.7006], ["O", 0.7981, 0.1079, 0.1798], ["Y", 0.2093, 0.8647, 0.0712], ["Y", 0.8357, 0.2142, 0.57], ["O", 0.0315, 0.0881, 0.355], ["O", 0.4107, 0.0656, 0.4141], ["Y", 0.5905, 0.4758, 0.2824], ["O", 0.0618, 0.1763, 0.5786], ["Al", 0.6582, 0.494, 0.5601], ["O", 0.0629, 0.1396, 0.8353], ["O", 0.5219, 0.6515, 0.8949], ["Al", 0.0238, 0.4412, 0.4541], ["O", 0.4623, 0.7468, 0.5523], ["O", 0.7754, 0.6243, 0.248], ["Y", 0.4316, 0.6565, 0.7189], ["O", 0.2548, 0.6662, 0.0726], ["O", 0.6238, 0.7717, 0.057], ["O", 0.8737, 0.5742, 0.7794], ["O", 0.3254, 0.2685, 0.0831], ["O", 0.2064, 0.4855, 0.9034], ["O", 0.4403, 0.3778, 0.8803], ["Al", 0.9694, 0.8558, 0.2066], ["O", 0.8495, 0.7421, 0.614], ["O", 0.9455, 0.3645, 0.9991], ["O", 0.2455, 0.0671, 0.6996], ["O", 0.2749, 0.5871, 0.4054], ["O", 0.5325, 0.8282, 0.763], ["Al", 0.1459, 0.6038, 0.9755], ["Y", 0.0593, 0.7163, 0.6883], ["Al", 0.9191, 0.1054, 0.083], ["Y", 0.6465, 0.1468, 0.8669], ["O", 0.414, 0.3534, 0.3107], ["O", 0.6871, 0.6038, 0.4567], ["Al", 0.3084, 0.4237, 0.8092], ["Y", 0.8082, 0.9347, 0.6742], ["O", 0.2288, 0.2946, 0.7682], ["Al", 0.9027, 0.4584, 0.6847], ["O", 0.2074, 0.9419, 0.8959], ["Al", 0.7645, 0.6674, 0.716], ["O", 0.3865, 0.8348, 0.3287], ["O", 0.9916, 0.5364, 0.3355], ["O", 0.6649, 0.8608, 0.2611], ["Al", 0.6142, 0.8016, 0.9005], ["Y", 0.8748, 0.4667, 0.1578], ["O", 0.6558, 0.8923, 0.5312], ["Al", 0.0849, 0.2345, 0.7197], ["O", 0.6984, 0.1745, 0.4476], ["O", 0.6351, 0.5765, 0.6945], ["Y", 0.1569, 0.5962, 0.2423], ["O", 0.8648, 0.0251, 0.5246], ["O", 0.3756, 0.2149, 0.5809], ["O", 0.4002, 0.8656, 0.0332], ["O", 0.027, 0.5757, 0.0731], ["Y", 0.3938, 0.9583, 0.8374], ["O", 0.7489, 0.1045, 0.715], ["O", 0.9969, 0.5257, 0.5826], ["O", 0.5158, 0.4621, 0.083], ["Al", 0.6777, 0.2083, 0.1705], ["Y", 0.339, 0.4303, 0.4925], ["Al", 0.3412, 0.1935, 0.7308], ["O", 0.5844, 0.2289, 0.0407], ["O", 0.78, 0.408, 0.5998], ["O", 0.0692, 0.7586, 0.4979], ["Y", 0.8829, 0.6769, 0.4245], ["O", 0.9015, 0.8618, 0.3452], ["O", 0.6004, 0.9628, 0.9335], ["O", 0.2006, 0.2124, 0.3093], ["Y", 0.5197, 0.2151, 0.4154]]}, "run_times": ["r²SCAN and HSE06 on the channel in our DFT code, 2 runs (3 to 12 atoms): 8 to 30 s each on 16 vCPUs (AMD EPYC, Intel Xeon).", "melt, quench and vibrations of the glass with PET-MAD, 6 runs (110 atoms): 1,494 to 2,301 s each on 4 vCPUs (AMD EPYC).", "r²SCAN relaxation of the glass in our DFT code, 6 runs (110 atoms): 90 to 662 s each on 16 vCPUs (AMD EPYC, Intel Xeon).", "levels of the glass in our DFT code, once with HSE06 and twice with dielectric-dependent PBE0, 6 runs (110 atoms): 173 to 328 s each on 16 vCPUs (AMD EPYC, Intel Xeon).", "melt and quench of the film with PET-MAD, 16 runs (132 atoms): 1,125 to 2,177 s each on 4 vCPUs (AMD EPYC, Intel Xeon).", "relaxation of the sheet on the film with PET-MAD and D3, 16 runs (168 atoms): 234 to 1,370 s each on 4 vCPUs (AMD EPYC, Intel Xeon).", "r²SCAN+rVV10 relaxation of the stack in our DFT code, 16 runs (168 atoms): 54 to 119 s each on 16 vCPUs (AMD EPYC)."]}